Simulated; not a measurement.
{"formula": "Ti4Zn5Al2", "space_group": "P2/m", "property": "magnetic moments under pressure", "method": {"name": "r²SCAN, from cells of slightly less and more volume with the shape and atoms relaxed, at 0 K", "program": "dft", "known_error": "In our tests of r²SCAN on three strongly magnetic metals, the net moment's fall with pressure was within 12% of the measured one in two of them, but three times too small in YFe₂, and in 29 crystals whose d ln m/d ln V was 1 or more, another meta-GGA found no magnetic order in half, and typically differed by a factor of two in the rest."}, "notes": ["The remaining notes are on the crystal's structure and ground state.", "r²SCAN can give a metal moments that are too large, or that the real one lacks, and can choose the wrong order."], "caution": "The crystal's structure or ground state is in some doubt; see the notes after the results.", "structure": {"cell": {"a": 6.746, "b": 2.858, "c": 8.937, "beta": 93.72}, "sites": [["Ti", "2m", 0.1977, 0, 0.5514], ["Ti", "2m", 0.3541, 0, 0.0979], ["Zn", "1b", 0, 0.5, 0], ["Zn", "2n", 0.0746, 0.5, 0.2855], ["Zn", "2n", 0.2932, 0.5, 0.8301], ["Al", "2n", 0.4463, 0.5, 0.3614]], "relaxed_in": "r²SCAN", "starting_structure": "a calculated one from the Alexandria database"}, "values": {"log_moment_slope_with_log_volume": 1.41, "hydrostatic_bulk_modulus_GPa": 106}, "ground_state": {"method": "r²SCAN", "program": "dft", "energy_above_hull_meV_per_atom": 107, "magnetic_order": "antiferromagnetic", "kind_of_order_is_decided_in_this_method": false}, "notes_on_the_results": {"notes": ["With 2% less and more volume (steps of 0.02 in ln V), and the shape and atoms relaxed, in the same magnetic order, the pressure changes by +2.20 and −2.03 GPa, which is a bulk modulus of 106 GPa. Each 1% of volume changes a by 0.32%, b by 0.38% and c by 0.30%, and the angles too.", "The integral of the spin density's size, which is 0.36 μB per atom, changes by −3.21% when squeezed and by +2.45% when stretched, so d ln m/d ln V is 1.41.", "The remaining notes are on the crystal's structure and ground state.", "The magnetic order is undecided, since the lowest states are too close to rank with confidence."]}, "run_times": {"this_property": ["r²SCAN relaxation in a fixed cell, 9 runs (22 atoms, 270 k-points, spin-polarised): from 82 s (3 steps) to 2.5 min (4 steps) on 16 vCPUs (Intel Xeon), summing to 17 min."]}}